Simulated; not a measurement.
{"formula": "Sr4O(SeO3)Se2", "space_group": "Pm", "property": "piezoelectric response", "method": {"name": "r²SCAN, from the Berry phases and stresses of strained cells, the Born charges and the vibrations at Γ, at 0 K", "program": "dft", "known_error": "In our tests of r²SCAN on three crystals like wurtzite, d₃₃ was 2 to 20% from the measured one, and a soft crystal's coefficients, or those whose electrons' and atoms' parts largely cancel, can be much further off."}, "notes": ["The coefficients are the independent ones of one domain, in Voigt's notation, with x along a and y in the plane of a and b. e is for a held strain, and d for a free crystal. Both change sign in the inverted crystal.", "The remaining notes are on the crystal's structure and ground state.", "The gap in r²SCAN is typically 20 to 30% too narrow, by our tests."], "values": {"largest_longitudinal_e_C_per_m2": 0.45, "largest_longitudinal_d_pC_per_N": 23.5, "largest_shear_d_pC_per_N": 35.6, "size_of_hydrostatic_d_pC_per_N": 2.5, "largest_longitudinal_g_mV_m_per_N": 170, "largest_thickness_coupling_k2_percent": 2.7, "largest_shear_thickness_coupling_k2_percent": 11.5, "largest_clamped_film_e31f_C_per_m2": 1.18, "largest_harvesting_figure_GPa": 12.4, "e_C_per_m2": {"e11": -0.36, "e12": 0.02, "e13": -0.04, "e15": 0.04, "e24": -0.17, "e26": 0.01, "e31": -0.32, "e32": -0.85, "e33": 0.45, "e35": -0.03}, "d_pC_per_N": {"d11": -3.7, "d12": 1.4, "d13": 0.0, "d15": 1.4, "d24": -5.7, "d26": 0.8, "d31": -3.3, "d32": -21.1, "d33": 23.4, "d35": 5.1}, "elastic_constants_GPa": {"C11": 108, "C12": 29.1, "C13": 27.9, "C22": 87.3, "C23": 46.2, "C33": 65.8, "C44": 29.6, "C55": 20.3, "C66": 15.9, "C15": -2.2, "C25": 1.3, "C35": -4.6, "C46": 1.0}}, "structure": {"cell": {"a": 4.202, "b": 9.215, "c": 6.625, "beta": 108.35}, "sites": [["Sr", "1a", 0, 0, 0], ["Sr", "1b", 0.0506, 0.5, 0.0975], ["Sr", "2c", 0.7482, 0.2758, 0.4988], ["O", "1a", 0.8819, 0, 0.5886], ["O", "1b", 0.6701, 0.5, 0.332], ["O", "2c", 0.1809, 0.1422, 0.3557], ["Se", "1a", 0.2561, 0, 0.5379], ["Se", "2c", 0.4516, 0.2586, 0.8931]], "relaxed_in": "r²SCAN", "starting_structure": "a calculated one from the Alexandria database"}, "ground_state": {"method": "r²SCAN", "program": "dft", "energy_above_hull_meV_per_atom": 116, "magnetic_order": "none"}, "notes_on_the_results": {"notes": ["The longitudinal e is largest in size along (x, y, z) = (−0.05, 0.00, 1.00), at +0.45 C/m². Of that, +0.04 comes from the electrons with the atoms held, and +0.41 from the atoms' shifts, to which the vibration at 78 cm⁻¹ (65% Sr and 28% Se, by kinetic energy) gives +0.31.", "A plate's most nearly longitudinal thickness vibration has a coupling k² of up to 2.7%, with the plate's normal along (x, y, z) = (0.02, 0.00, 1.00). Along it, the static permittivity with the cell held is 12.3, and the stiffness against stretching is 65 GPa. A shear thickness vibration's k² is up to 11.5%, with the normal along (x, y, z) = (0.24, 0.56, 0.79). Its motion is along (x, y, z) = (−0.17, 0.72, −0.68), with an e of 0.45 C/m² in size and a stiffness at zero field of 14.6 GPa. The static permittivity along that normal is 12.3.", "In a film that its substrate holds in the plane, the transverse coefficient e₃₁,f, which is the charge on its faces for a stretch in the plane, is up to 1.18 C/m² in size, with the film's normal along (x, y, z) = (−0.11, 0.00, 0.99). With that normal, e₃₁,f is −1.18 C/m² for a stretch along (x, y, z) = (0.00, 1.00, 0.00), against −0.45 for one across that. Of the −1.18, +0.09 comes from the electrons with the atoms held, and −1.27 from the atoms' shifts. The harvesting figure e₃₁,f²/ε is up to 12.4 GPa, with the normal along (x, y, z) = (−0.10, 0.00, 1.00), where the film's relative permittivity is 12.6.", "In size, the largest longitudinal d is 23.5 pC/N, along (x, y, z) = (0.07, 0.00, 1.00). The largest voltage coefficient g of a plate with electrodes on its faces, which is d over the free crystal's permittivity, both along its normal, is 170 mV m/N, along (x, y, z) = (0.06, 0.00, 1.00). The largest shear coefficient of any cut is 35.6 pC/N in size, with the field along (x, y, z) = (0.00, 0.56, 0.83), and the shear in a plane that contains the field. The hydrostatic coefficient, which is the polarisation that an equal pressure on all sides gives, is 2.5 pC/N in size."]}, "run_times": {"this_property": ["r²SCAN DFPT Γ-point phonons, permittivity and Born charges with their ground state (11 atoms, 60 k-points, further k-points of its own for the field's response): 40 s on 16 vCPUs (AMD EPYC).", "r²SCAN single point with Berry-phase polarisation, 9 runs (11 atoms, 72 k-points): 10 to 14 s each on 4 vCPUs (AMD EPYC), summing to 1.8 min.", "Together these used 18 vCPU-minutes."]}}